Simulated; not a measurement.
{"formula": "RhPt3Sn", "space_group": "Cmcm", "property": "orbital make-up of the electronic states", "method": {"name": "r²SCAN, with Löwdin's projections of the states", "program": "our DFT code", "known_error": "In our tests on 61 crystals, our DFT code and VASP agreed within 0.05 eV on a centre and 1 point on a share nine times in ten, but another choice of orbitals often changes a share by 10 to 60% of itself, and typically moves a centre by 0.1 eV, or by 0.3 for an early metal's d and 0.7 for a metal's p."}, "notes": ["Our DFT code projects the states on free atoms' orbitals, made orthogonal by Löwdin's method, and our own script averages over energy, so counts and shares are approximate.", "A shell's centre is the mean energy of the middle 80% of its filled states, over all its element's atoms, and its marks are the means around their 10% and 90% points. Its count includes its share of the bonds, so a formally empty shell has one too.", "Energies are from the Fermi level, and states are counted down to −12 eV, or −17 for Sn 5s and Sn 5p. A shell may have gaps between its marks, so its centre is a mean and needn't be a level. Weight in a distant band can pull a mark far out, and the centre too.", "Densities of states are of both spins, and are converged to about 5%, except beside narrow peaks and in dips. Those at the Fermi level are averaged over about 0.1 eV, so beside a steep edge they take in its tail.", "The rest of the states lies in shells that aren't named, such as most elements' outer s, or in no orbital, as between the atoms. Most metals' empty p shells aren't projected on, so their neighbours' counts and shares take in part of that weight.", "These states are calculated without spin–orbit coupling, which would split Pt 5d and Sn 5p.", "The remaining notes are on the crystal's structure and ground state.", "The magnetic orders were compared without spin–orbit coupling, which is strong on Rh, and can change which is lowest."], "caution": "The crystal's structure or ground state is in some doubt; see the notes after the results.", "structure": {"cell": {"a": 3.993, "b": 19.868, "c": 3.98}, "sites": [["Rh", "4c", 0, 0.1506, 0.25], ["Pt", "4c", 0, 0.5518, 0.25], ["Pt", "4c", 0, 0.7494, 0.25], ["Pt", "4c", 0, 0.9507, 0.25], ["Sn", "4c", 0, 0.3517, 0.25]], "relaxed_in": "r²SCAN", "starting_structure": "a calculated one from the Alexandria database"}, "values": {"filled_shells": {"Rh 4d": {"electrons_per_atom": 8.4, "centre_eV": -2.45, "lower_mark_eV": -5.3, "upper_mark_eV": -0.6}, "Pt 5d": {"electrons_per_atom": 9.0, "centre_eV": -3.51, "lower_mark_eV": -5.9, "upper_mark_eV": -1.0}, "Sn 5s": {"electrons_per_atom": 1.3, "centre_eV": -8.9, "lower_mark_eV": -10.6, "upper_mark_eV": -2.8}, "Sn 5p": {"electrons_per_atom": 2.6, "centre_eV": -5.07, "lower_mark_eV": -7.3, "upper_mark_eV": -1.9}}, "states_at_the_fermi_level_per_eV_per_atom": 0.76, "mean_states_per_eV_per_atom_in_ranges_from_the_fermi_level": {"−1.5 to 0 eV": 1.1, "−0.3 to 0 eV": 0.81, "0 to 0.3 eV": 0.79, "0 to 1.5 eV": 0.5}, "shares_at_the_fermi_level_percent": {"Pt 5d": 55, "Rh 4d": 33, "Sn 5p": 4, "Sn 5s": 1, "the rest": 6}, "states_at_the_fermi_level_per_eV_per_atom_of_its_element": {"Rh 4d": 1.27, "Pt 5d": 0.69, "Sn 5s": 0.052, "Sn 5p": 0.16}}, "ground_state": {"method": "r²SCAN", "program": "our DFT code", "energy_above_hull_meV_per_atom": 70, "magnetic_order": "ferromagnetic"}, "notes_on_the_results": {"notes": ["Within 1.5 eV of the Fermi level the density of states, per eV and atom and averaged over about 0.1 eV, is highest (1.69) at −1.30 eV. Within 1.5 eV of the Fermi level it is lowest (0.31) at the upper end of that range.", "The remaining notes are on the crystal's structure and ground state.", "DFT often gives a metal weak moments that the real one lacks, so this one's may not be real.", "Spin–orbit coupling takes the ground state's largest spin moment from 0.36 to 0.23 μB."]}, "run_times": {"this_property": ["Our DFT code, r²SCAN single point with density of states (10 atoms, 9×9×9 k-mesh, 17×17×17 k-mesh for the density of states, spin-polarised): 1.7 min on 16 vCPUs (AMD EPYC)."]}}